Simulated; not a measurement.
{"formula": "LaCo2Al9", "space_group": "P6/mmm", "property": "orbital make-up of the electronic states", "method": {"name": "r²SCAN, with Löwdin's projections of the states", "program": "our DFT code", "known_error": "In our tests on 61 crystals, our DFT code and VASP agreed within 0.05 eV on a centre and 1 point on a share nine times in ten, but another choice of orbitals often changes a share by 10 to 60% of itself, and typically moves a centre by 0.1 eV, or by 0.3 for an early metal's d and 0.7 for a metal's p."}, "notes": ["Our DFT code projects the states on free atoms' orbitals, made orthogonal by Löwdin's method, and our own script averages over energy, so counts and shares are approximate.", "A shell's centre is the mean energy of the middle 80% of its filled states, over all its element's atoms, and its marks are the means around their 10% and 90% points. Its count includes its share of the bonds, so a formally empty shell has one too.", "Energies are from the Fermi level, and states are counted down to −12 eV, or −17 for La 5d and Al 3p. A shell may have gaps between its marks, so its centre is a mean and needn't be a level. Weight in a distant band can pull a mark far out, and the centre too.", "Densities of states are of both spins, and are converged to about 5%, except beside narrow peaks and in dips. Those at the Fermi level are averaged over about 0.1 eV, so beside a steep edge they take in its tail.", "The rest of the states lies in shells that aren't named, such as most elements' outer s, or in no orbital, as between the atoms. Most metals' empty p shells aren't projected on, so their neighbours' counts and shares take in part of that weight.", "The d shell of La is wide enough to take in part of the neighbours' states, so its weight in the filled states and at the Fermi level can be too high.", "The f shell of La is empty in the free atom, so its count is mixed in from other states, and its weight in the filled states and at the Fermi level depends much on the projection."], "values": {"filled_shells": {"La 5d": {"electrons_per_atom": 2.0, "centre_eV": -2.69, "lower_mark_eV": -6.0, "upper_mark_eV": -0.5}, "La 4f": {"electrons_per_atom": 0.2, "centre_eV": -1.55, "lower_mark_eV": -3.7, "upper_mark_eV": -0.5}, "Co 3d": {"electrons_per_atom": 8.1, "centre_eV": -2.53, "lower_mark_eV": -4.0, "upper_mark_eV": -1.3}, "Al 3p": {"electrons_per_atom": 2.2, "centre_eV": -4.09, "lower_mark_eV": -8.4, "upper_mark_eV": -1.2}}, "states_at_the_fermi_level_per_eV_per_atom": 0.3, "mean_states_per_eV_per_atom_in_ranges_from_the_fermi_level": {"−1.5 to 0 eV": 0.36, "−0.3 to 0 eV": 0.14, "0 to 0.3 eV": 0.51, "0 to 1.5 eV": 0.78}, "shares_at_the_fermi_level_percent": {"Co 3d": 28, "La 5d": 26, "Al 3p": 24, "La 4f": 3, "the rest": 20}, "states_at_the_fermi_level_per_eV_per_atom_of_its_element": {"La 5d": 0.92, "La 4f": 0.093, "Co 3d": 0.5, "Al 3p": 0.094}}, "structure": {"cell": {"a": 7.784, "c": 3.899}, "sites": [["La", "1a", 0, 0, 0], ["Co", "2c", "1/3", "2/3", 0], ["Al", "3f", 0.5, 0, 0], ["Al", "6m", 0.2137, 0.4274, 0.5]], "relaxed_in": "r²SCAN", "starting_structure": "a calculated one, made by putting other elements into a structure from the Materials Project or the Crystallography Open Database and relaxing it with the learned potential PET-OMat"}, "ground_state": {"method": "r²SCAN", "program": "our DFT code", "energy_above_hull_meV_per_atom": 0, "magnetic_order": "none"}, "notes_on_the_results": {"notes": ["Within 1.5 eV of the Fermi level the density of states, per eV and atom and averaged over about 0.1 eV, is highest (2.13) at the upper end of that range. Within 1.5 eV of the Fermi level it is lowest (0.12) at −0.25 eV."]}, "run_times": {"this_property": ["Our DFT code, r²SCAN single point with density of states (12 atoms, 324 k-points, 1,700-point k-mesh for the density of states): 13 s on 16 vCPUs (AMD EPYC)."]}}